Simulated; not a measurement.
{"formula": "FeNi3", "space_group": "Imm2", "property": "relaxed structure and formation energy", "method": {"name": "r²SCAN", "program": "dft", "known_error": "On magnetic metals in our tests, it missed measured formation enthalpies by 0.08 eV per atom and volumes by 2% on average. Its competing phases and elements may have used any of our builds. Put on one zero, their energies agreed within 0.13 meV per atom in nine of ten, but about one magnetic run in fifty ended in another state."}, "notes": ["A learned potential took the relaxation's first steps, and DFT finished it. No distortion of lower symmetry was looked for, except any that an order of spins or orbitals brings, so the crystal may be unstable against one.", "The hull is built from a list of measured and predicted phases of these elements, in the same method. Most of those were relaxed by a learned potential and then loosely by DFT, which in a few left the potential's cell as it was.", "In our tests the cohesive energies of 22 transition metals missed by 0.4 eV per atom on average, and a compound carries its elements' errors in proportion.", "The states at the Fermi level are averaged over about 0.1 eV.", "A label such as Ni1 counts that element's sites, in the structure's order.", "The formation energy is relative to ferromagnetic bcc Fe and ferromagnetic fcc Ni.", "r²SCAN puts the magnetic metals Cr, Fe and Co too low in energy beside many of their compounds, so one that has been made can seem unstable, most of all where that element is among its competing phases. In our tests, the formation energies of CoSb, Co₂P, Zr₂Co, HfCo₂, FeGe, FeSi and Cr₃Si lay about 0.1 to 0.2 eV per atom above measured ones, but those of Pt's alloys with Cr or Fe (CrPt₃, FePt, FePt₃ and Fe₃Pt) lay about as far below.", "r²SCAN can give a metal moments that are too large, or that the real one lacks, and can choose the wrong order."], "structure": {"cell": {"a": 2.493, "b": 8.129, "c": 4.286}, "sites": [["Fe", "2a", 0, 0, 0], ["Ni", "2b", 0, 0.5, 0.0004], ["Ni", "4d", 0, 0.2496, 0.6646]], "relaxed_in": "r²SCAN", "before_relaxation": {"source": "a calculated one from the Alexandria database", "space_group": "Imm2", "cell": {"a": 2.497, "b": 8.193, "c": 4.341}, "sites": [["Fe", "2a", 0, 0, 0], ["Ni", "2b", 0, 0.5, 0.0018], ["Ni", "4d", 0, 0.2503, 0.6638]]}}, "values": {"formation_energy_eV_per_atom": -0.028, "energy_above_hull_meV_per_atom": 102, "cohesive_energy_eV_per_atom": 4.68, "band_gap_eV": 0.0, "states_at_fermi_level_per_eV_per_atom": 1.05, "unenhanced_sommerfeld_coefficient_mJ_per_K2_per_mol_of_atoms": 2.48, "density_g_per_cm3": 8.87, "volume_Å3_per_atom": 10.86, "magnetic_order": "ferromagnetic", "kind_of_order_is_decided_in_this_method": true, "net_moment_μB_per_formula_unit": 5.05, "dimensions_of_bonding": 3, "is_polar": true, "nearest_neighbours_Å": {"Fe–Ni": 2.48, "Ni–Ni": 2.48}, "neighbours": {"Fe": "10 Ni (4 at 2.48 and 6 at 2.49 Å) and 2 Fe at 2.49 Å [anticuboctahedron]", "Ni1": "4 Fe at 2.48 Å and 8 Ni (4 at 2.48 and 4 at 2.49 Å) [anticuboctahedron]", "Ni2": "9 Ni (6 at 2.48 and 3 at 2.49 Å) and 3 Fe at 2.49 Å [anticuboctahedron]"}, "lowest_mixture_of_other_formulas": [{"formula": "Fe3Ni7", "space_group": "C2/m", "share_of_atoms": 0.625, "formation_energy_eV_per_atom": -0.11, "structure_is_from": "Alexandria"}, {"formula": "FeNi5", "space_group": "Cmmm", "share_of_atoms": 0.375, "formation_energy_eV_per_atom": -0.085, "structure_is_from": "Alexandria"}], "energy_above_that_mixture_meV_per_atom": 73}, "measured": ["Measured on Ni3Fe (Cu3Au type, Pm-3m): saturation moment per atom 1.2 μB (ordered, approximate).", "Measured on Fe0.25Ni0.75 (Pm-3m): saturation moment per atom 1.22 μB (single crystal, 300 K, atomically ordered, volume magnetization).", "Measured on FeNi3 (Pm-3m): volume 11.14 Å³/atom (diffraction)."], "notes_on_the_results": {"notes": ["The crystal lies 102 meV per atom above another structure of this formula, a measured one (COD 9013941) in space group Pm-3m. That structure has a formation energy of −0.130 eV per atom and 10.8 Å³ per atom, and is listed with 4 atoms in its primitive cell. On its own mesh of k-points, that structure's gap is zero in r²SCAN."]}, "run_times": {"relaxation_and_ground_state": ["The learned potential PET-OMat, first guess at the structure, which DFT may not use (4 atoms): 8 s on 4 vCPUs (AMD EPYC).", "r²SCAN single point, 4 runs: from 7 s (4 atoms, 192 k-points, spin-polarised) to 21 s (8 atoms, 512 k-points, spin-polarised, light settings) on 4 vCPUs (AMD EPYC), summing to 58 s.", "r²SCAN single point, 8 runs (spin-polarised): from 11 s (8 atoms, 960 k-points) to 51 s (16 atoms, 256 k-points, light settings) on 16 vCPUs (AMD EPYC), summing to 2.9 min.", "r²SCAN relaxation, 5 runs (spin-polarised): from 10 s (4 atoms, 960 k-points, 5 steps) to 47 s (4 atoms, 5,184 k-points, 8 steps) on 16 vCPUs (AMD EPYC), summing to 2.1 min.", "r²SCAN single point (4 atoms, 1,024 k-points, spin-polarised, light settings): 55 s on 4 vCPUs (AMD EPYC).", "r²SCAN single point with band energies (4 atoms, 5,184 k-points, bands at 766 k-points, spin-polarised): 31 s on 16 vCPUs (AMD EPYC).", "Together these used 97 vCPU-minutes."]}}